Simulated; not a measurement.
{"formula": "RbPoS3", "space_group": "P-1", "property": "refractive index and optical absorption", "method": {"name": "r²SCAN+rVV10 by independent particles, moved to HSE06's gap, without excitons, local fields, phonons or spin–orbit coupling", "program": "dft", "known_error": "In our tests on 54 crystals with direct gaps over 1.2 eV, it missed the refractive index measured below the gap by 3% on average, while Abbe numbers were about a quarter too high, and absorption near the edge was often only half the measured."}, "notes": ["Local fields, which are strong in a molecule or a molecular ion, would lower the index most along its bonds, and can halve the birefringence. If p, d or f levels of Po form a band edge, spin–orbit coupling mixes them, which can brighten a weak or forbidden transition, though not one that parity forbids, and can shrink the spread between polarisations.", "The onsets share the error of HSE06's gap. We have no test against measurement on compounds of Po or At, and in our tests on 56 of Tl, Pb or Bi, HSE06 without spin–orbit coupling missed the measured gap by 0.5 eV on average, and was usually too wide.", "Coordinates of k are in the reciprocal axes of the conventional cell.", "The remaining notes are on the crystal's structure and ground state.", "Nearly all the compounds of Po from which the hull is built are copies of like elements' compounds, so a missing competing phase is likelier than usual.", "The ground state's two gaps alone don't show whether spin–orbit coupling has inverted the bands.", "Without spin–orbit coupling, the gap in r²SCAN+rVV10 of a compound of Pb, Bi or Po can be far wider than the real one, as it is in PbTe and Bi₂Te₃.", "With spin–orbit coupling a gap in r²SCAN+rVV10 is usually too narrow, unless the bands are inverted, so it needn't be nearer the real one than the gap without."], "caution": "Some of these results are doubtful; see the notes after them.", "structure": {"cell": {"a": 6.201, "b": 6.845, "c": 8.633, "alpha": 90.58, "beta": 113.43, "gamma": 116.24}, "sites": [["Rb", "2i", 0.1749, 0.5287, 0.3593], ["Po", "2i", 0.3535, 0.1916, 0.8892], ["S", "2i", 0.1806, 0.9941, 0.5519], ["S", "2i", 0.2218, 0.8074, 0.0453], ["S", "2i", 0.4636, 0.5695, 0.793]], "relaxed_in": "r²SCAN+rVV10", "starting_structure": "a guess, made by putting other elements into another crystal's structure, with its cell estimated from like compounds, by learned potentials and a fit to DFT's volumes"}, "values": {"refractive_index_at_long_wavelengths": 2.6, "electronic_permittivity": 6.74, "refractive_index_at_589_nm": 2.95, "refractive_index_at_589_nm_by_polarisation": {"at 19° from a": 2.5, "at 33° from c": 3.09, "at 25° from b": 3.22}, "birefringence_at_long_wavelengths": 0.433, "birefringence_at_589_nm": 0.711, "abbe_number": null, "onset_of_direct_absorption_at_1_per_μm_eV": 1.93, "onset_above_band_gap_eV": 0.32, "onset_of_direct_absorption_at_10_per_μm_eV": 2.88, "direct_absorption_at_589_nm_per_μm": 2.7, "efficiency_of_an_ideal_solar_cell_0.5_μm_thick_by_direct_absorption_percent": 19.7}, "ground_state": {"method": "r²SCAN+rVV10", "program": "dft", "energy_above_hull_meV_per_atom": 0, "magnetic_order": "none"}, "notes_on_the_results": {"notes": ["Every transition is moved up by 0.64 eV, which makes the least direct gap 1.67 eV, as in HSE06. The band gap in HSE06 is 1.60 eV, and without phonons nothing is absorbed between the two.", "The transition across r²SCAN+rVV10's least direct gap, at the zone-boundary point k = (−0.5, 0.5, 0.5), is weak: its Kane energy 2|p|²/m is 0.01 eV, as a mean over polarisations. The first transition at that point whose mean Kane energy is 1 eV or more lies 2.49 eV higher.", "Some polarisation reaches 1 per μm at 1.90 eV, and at 2.21 eV all of them do, a spread of 0.31 eV. The first polarisation lies at 28° from c and the last at 21° from a, 81° apart.", "Up to 9 eV, the mean ε₂, smoothed by 0.1 eV, has peaks of 11 at 3.7 eV and 10 at 4.7 eV.", "Light of 589 nm lies above the direct gap, so the index there is the real part of a complex one, which we haven't tested and which can change fast with the wavelength. The mean index rises by 0.1710 from 656 to 486 nm, for an Abbe number of 11.4, which doesn't count, since the crystal absorbs at or near those wavelengths.", "Sunlight (AM1.5G) offers 25.3 mA/cm² above the band gap of 1.60 eV, of which a film 500 nm thick on a mirror, with no reflection at its front, absorbs 16.5 by direct transitions. With only the radiative loss of a perfect absorber with that gap, a film's efficiency would be 19.7%.", "Spin–orbit coupling, which is left out, narrows the least direct gap by 0.20 eV, and may move the onsets by as much. The absorption at 589 nm could then be much stronger."]}, "run_times": {"this_property": ["HSE06 single point with band energies (10 atoms, 60 k-points, bands at 6 k-points): 22 s on 32 vCPUs (Intel Xeon).", "r²SCAN+rVV10 single point with independent-particle optics, 2 runs (10 atoms, 120 k-points): 18 s (1 k-point for the optics, 17 empty bands) and 4.1 min (53 empty bands, k·p interpolation between the k-points) on 16 vCPUs (Intel Xeon).", "Together these used 83 vCPU-minutes."]}}